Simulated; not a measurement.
{"formula": "CeCdPa2O8", "space_group": "I-4m2", "property": "electric field gradients and quadrupole couplings", "method": {"name": "r²SCAN", "program": "dft", "known_error": "In our tests on 74 crystals, 83 quadrupole couplings of various elements lay typically 10% from the measured ones, and within 25% four times in five, though small ones can be far off."}, "notes": ["The gradients are for atoms at rest. Vzz is the tensor's principal value of largest size. A coupling is the size of eQVzz/h, for the isotope's tabulated quadrupole moment Q (Stone, IAEA, INDC(NDS)-0833, 2021). A site's number counts its element's sites in the structure's order. The gradients are calculated with harder PAW data than usual, which can change the gradients at elements other than Pa by about a tenth.", "Spin–orbit coupling is left out, which can move the gradients at and beside Ce and Pa. In our tests it moved some heavy elements' by next to nothing, and Bi's in Bi₂Se₃ by over half.", "The remaining notes are on the crystal's structure and ground state.", "Few compounds of Pa have been made, so a missing competing phase is likelier than usual.", "Where empty 5f levels set the gap, that in r²SCAN can be far narrower than a hybrid functional's, and we haven't tested it against measurement."], "values": {"sites": {"Ce": {"Vzz_1e21_V_per_m2": 3.64, "asymmetry": 0.0}, "Cd": {"Vzz_1e21_V_per_m2": 0.44, "asymmetry": 0.0}, "Pa1": {"Vzz_1e21_V_per_m2": 2.44, "asymmetry": 0.0, "Vzz_axis": "along c"}, "Pa2": {"Vzz_1e21_V_per_m2": -11.0, "asymmetry": 0.0, "Vzz_axis": "along c"}, "O": {"Vzz_1e21_V_per_m2": 0.24, "asymmetry": 0.33, "isotope": "17O", "quadrupole_coupling_size_MHz": 0.15, "highest_NQR_line_MHz": 0.044}}}, "structure": {"cell": {"a": 5.402, "c": 10.735}, "sites": [["Ce", "2a", 0, 0, 0], ["Cd", "2c", 0, 0.5, 0.25], ["Pa", "2b", 0, 0, 0.5], ["Pa", "2d", 0, 0.5, 0.75], ["O", "16j", 0.2364, 0.2547, 0.6228]], "relaxed_in": "r²SCAN", "starting_structure": "a calculated one from the Alexandria database"}, "ground_state": {"method": "r²SCAN", "program": "dft", "energy_above_hull_meV_per_atom": 0, "magnetic_order": "none"}, "run_times": {"this_property": ["r²SCAN single point with electric field gradients (12 atoms, 245 k-points, 800 eV cutoff): 2.4 min on 4 vCPUs (Intel Xeon)."]}}